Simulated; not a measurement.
{"formula": "NaNi3(CO3)4", "space_group": "R32", "property": "magnetic ground state among collinear orders", "method": {"name": "r²SCAN+U (U = 2.4 eV on Ni)", "program": "dft", "known_error": "On oxides and halides with a U in our tests, it told rightly whether a magnet has a net moment or is an antiferromagnet in 158 of 184, missed measured ordered moments by 0.3 μB on average, and gave an order to 10 of 11 that really have none. Its competing phases and elements may have used any of our builds. Put on one zero, their energies agreed within 0.13 meV per atom in nine of ten, but about one magnetic run in fifty ended in another state."}, "notes": ["The moments are spins alone, and a site's is that within a sphere whose radius is about 0.4 of its atom's shortest bond.", "The polarisation is averaged over about 0.1 eV."], "caution": "Some of these results are doubtful; see the notes after them.", "structure": {"cell": {"a": 9.41, "c": 7.681}, "sites": [["Na", "3a", 0, 0, 0], ["Ni", "9d", 0.5425, 0, 0], ["C", "3b", 0, 0, 0.5], ["C", "9e", 0.4552, 0, 0.5], ["O", "9e", 0.5933, 0, 0.5], ["O", "9e", 0.8639, 0, 0.5], ["O", "18f", 0.0086, 0.2055, 0.1901]], "relaxed_in": "r²SCAN+U (U = 2.4 eV on Ni)", "starting_structure": "a calculated one from the Alexandria database"}, "values": {"magnetic_order": "ferromagnetic", "kind_of_order_is_decided_in_this_method": true, "net_moment_μB_per_formula_unit": 5.0, "magnetisation_T": 0.3, "site_moments_μB": {"Ni": 1.65}, "spin_polarisation_at_fermi_level_percent": 100, "whole_band_gap_of_the_insulating_spin_eV": 4.14, "list_of_orders": [{"order": "parallel spins", "energy_meV_per_magnetic_atom": 0}, {"order": "spins opposed in 1/3 of the Ni–Ni pairs at 3.26 Å and 1/3 at 4.26 Å", "energy_meV_per_magnetic_atom": 19.6}, {"order": "spins opposed in half of the Ni–Ni pairs at 3.26 Å and half at 4.26 Å", "energy_meV_per_magnetic_atom": 22}, {"order": "spins opposed in 2/3 of the Ni–Ni pairs at 3.26 Å and 2/3 at 4.26 Å", "energy_meV_per_magnetic_atom": 23}, {"order": "spins opposed in all of the Ni–Ni pairs at 3.26 Å and 1/3 at 4.26 Å", "energy_meV_per_magnetic_atom": 42}]}, "ground_state": {"method": "r²SCAN+U", "program": "dft", "energy_above_hull_meV_per_atom": 35}, "notes_on_the_results": {"notes": ["By their coarse meshes of k-points, the list's energies can be several meV off.", "This is the lowest state found from 11 collinear starts. The list's distances and energies, per Ni, are from rougher runs with fewer k-points, on the structure relaxed from parallel spins. With the two compared states relaxed and with the full k-points, the best other state lies 15.9 meV per Ni higher. The list leaves out further states, from +28 up.", "The electrons with a U may settle in several states, and this is the lowest that a search found in this cell.", "The ground state's Fermi level lies about 0.3 eV below a gap of about 3.3 eV, with 1 hole between them for every 20 atoms. A functional without exact exchange, or a high symmetry, can spread out a carrier that the real crystal traps. It is a half-metal, with its gap in the minority spin.", "The crystal comes out as a metal with its U, which suits insulators: a U favours moments, and an order of charges or orbitals that would open a gap can be missed."]}}